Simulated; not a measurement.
{"formula": "LiBaScCl6", "space_group": "P-31c", "property": "band gap", "method": {"name": "HSE06, without phonons or spin–orbit coupling, but for the values that name the coupling", "program": "dft"}, "notes": ["HSE06's band edges were sought on its k-mesh, at points where the ground state's bands lie at or near their edges, and where its own levels pointed to a narrower gap. So a place that symmetry doesn't fix is usually taken from those bands, and is only rough.", "Coordinates of k are in the reciprocal axes of the conventional cell."], "values": {"band_gap_eV": 5.74, "gap_type": "indirect, but nearly direct", "valence_top_at": "Γ", "conduction_bottom_at": "near k = (0.24, 0.24, 0.28)", "least_direct_gap_eV": 5.76, "least_direct_gap_at": "near k = (0.21, 0.21, 0.16)", "band_gap_with_spin_orbit_eV": 5.71}, "structure": {"cell": {"a": 6.558, "c": 13.091}, "sites": [["Li", "2c", "1/3", "2/3", 0.25], ["Ba", "2b", 0, 0, 0], ["Sc", "2d", "2/3", "1/3", 0.25], ["Cl", "12i", 0.0062, 0.3768, 0.6402]], "relaxed_in": "r²SCAN+rVV10", "starting_structure": "a calculated one from the Alexandria database"}, "ground_state": {"method": "r²SCAN+rVV10", "program": "dft", "energy_above_hull_meV_per_atom": 33, "band_gap_eV": 4.58, "magnetic_order": "none"}, "notes_on_the_results": {"notes": ["The gap with spin–orbit coupling is HSE06's, less the 0.03 eV that the coupling takes from the gap in r²SCAN on this structure."], "on_the_method": {"known_error": "In our tests on ten ionic halides to which it gave 4 to 6 eV, HSE06 was 1.1 to 2.6 eV narrower than the measured band gap."}}, "run_times": {"this_property": ["HSE06 single point with band energies (18 atoms, 12 k-points, bands at 5 k-points): 32 s on 16 vCPUs (Intel Xeon).", "r²SCAN single point, 2 runs (18 atoms): 15 s (32 k-points) and 26 s (108 k-points) on 4 vCPUs (Intel Xeon).", "r²SCAN single point with band energies, 2 runs (18 atoms, 32 k-points): 7 s (bands at 32 k-points) and 11 s (bands at 26 k-points) on 16 vCPUs.", "r²SCAN single point with band energies (18 atoms, 32 k-points, bands at 11 k-points): 22 s on 4 vCPUs (Intel Xeon).", "r²SCAN+SOC single point with band energies (18 atoms, 32 k-points, with a search for the band edges over many further k-points): 19 s on 16 vCPUs (Intel Xeon).", "Together these used 23 vCPU-minutes.", "Of these, the runs added for a study of the band edges with spin–orbit coupling (methods run: r²SCAN, r²SCAN+SOC) used 14 vCPU-minutes.", "A calculation may also rest on runs that weren't added for it."]}}